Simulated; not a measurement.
{"formula": "SbSBr", "space_group": "Pnma", "property": "relaxed structure and ground state", "method": {"name": "vdW-DF2", "program": "VASP 6.6.1", "in_general": "The crystal is relaxed with density functional theory in VASP, a plane-wave PAW code, using vdW-DF2, a nonlocal van der Waals functional, with spin. DFT starts from a learned potential's guess (PET-MAD or PET-OMat) where that lies near the starting structure, and from the starting structure too where the guess goes far. A few collinear magnetic orders are tried wherever a moment survives, and the relaxation keeps the starting symmetry unless such an order lowers it. All this is at 0 K, for perfectly ordered crystals, without zero-point energy, spin–orbit coupling or a Hubbard U. VASP gives the energies, forces and stresses, and our own optimiser moves the atoms and the cell, with the stress corrected for the finite cutoff."}, "structure": {"cell": {"a": 8.765, "b": 4.137, "c": 10.202}, "sites": [["Sb", "4c", 0.1126, 0.25, 0.1333], ["S", "4c", 0.3398, 0.25, 0.4569], ["Br", "4c", 0.012, 0.25, 0.6752]], "relaxed_in": "vdW-DF2", "starting_structure": "a measured one from the Crystallography Open Database", "before_relaxation": {"space_group": "Pnma", "cell": {"a": 8.178, "b": 3.934, "c": 9.7}, "sites": [["Sb", "4c", 0.1231, 0.25, 0.1321], ["S", "4c", 0.337, 0.25, 0.4518], ["Br", "4c", 0.0132, 0.25, 0.6768]]}}, "values": {"volume_Å3_per_atom": 30.83, "density_g_per_cm3": 4.2, "formation_energy_eV_per_atom": -0.488, "band_gap_eV": 1.67, "least_direct_gap_eV": 1.72, "magnetic_order": "none"}, "measured": ["Measured at an unlisted temperature: a = 8.178 Å, b = 3.934 Å and c = 9.700 Å (Inushima, Journal of Physics and Chemistry of Solids 60, 587, 1999; COD 1521208). The relaxed volume is 18.5% larger. In the measured cell, the relaxed fractional coordinates put every atom within 0.09 Å of its measured place."], "notes_on_the_results": {"notes": ["Relaxed SbSBr: space group Pnma, 12 atoms in the primitive cell, 30.83 Å³ per atom, 4.20 g/cm³", "Neighbours: Sb has 3 S (1 at 2.56 and 2 at 2.77 Å) and 2 Br at 3.05 Å. S has 3 Sb (1 at 2.56 and 2 at 2.77 Å). Br has 2 Sb at 3.05 Å (86° apart). The shortest Sb–Sb distance is 3.95 Å.", "The strongest bonds, judged by their lengths, form chains, and the shortest contact between those is S–Br at 3.64 Å.", "DFT ends in this structure both from the starting structure and from a learned potential's guess.", "Formation energy: −0.488 eV per atom, from rhombohedral Sb (space group R-3m), orthorhombic S₈ (space group Fddd) and solid Br₂ (space group Cmce).", "Magnetism: no moments survive from a start with parallel spins.", "Band gap (vdW-DF2): 1.67 eV, indirect, from a point near k = (0, 0.2, 0) to a point near k = (0.33, 0, 0.44). The least direct gap is 1.72 eV, at a point near k = (0.22, 0, 0.33). Here k is in the reciprocal axes of the conventional cell."]}, "run_times": {"this_calculation": ["VASP, vdW-DF2 single point, 2 runs (12 atoms, 16 k-points, spin-polarised, light settings): 65 to 71 s each on 16 vCPUs (AMD EPYC).", "The learned potential PET-OMat, finite-difference Hessian to precondition DFT's relaxation, 4 runs (12 atoms): 8 to 10 s each on 4 vCPUs (AMD EPYC), summing to 37 s.", "VASP, vdW-DF2 relaxation, 4 runs (12 atoms): from 2.5 min (8 k-points, 4 steps) to 4.2 min (16 k-points, 6 steps) on 16 vCPUs, summing to 14 min.", "VASP, vdW-DF2 single point with band energies (12 atoms, 36 k-points, bands at 100 k-points): 4.3 min on 16 vCPUs (AMD EPYC).", "Together these used 5.5 vCPU-hours."]}}